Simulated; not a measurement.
{"film": "Mo5Si3", "face": "Mo₅Si₃(110)", "precursor": "MoH2Cp2", "co_reactants": ["SiH4", "H2"], "abbreviations": {"CpH": "cyclopentadiene, C5H6", "Cp": "cyclopentadienyl, C5H5"}, "about": "A calculated cycle of thermal atomic layer deposition (ALD), in growth on one face of the film itself, so it says nothing of nucleation on another material. Its values are calculated, and use a measurement only where they say so. The precursor and the process may never have been tried, and volatility wasn't calculated. * marks an adsorbed species, (g) a gas and (s) a solid. Formulas show which atoms are joined, and no multiple bonds.", "caveat": "In rev-vdW-DF2's tests of this slab with Cl, CO and an adatom, a finer k-mesh than the energies' moved an energy of adsorption by up to 0.01 eV (0.7%), a wider cell (where the site was the same) by 0.010 eV (0.5%), and more held layers by 0.11 eV (5.8%), where the percentages are of those energies' mean size.", "series": ["Thermal ALD on Mo₅Si₃(110) with SiH4 and then H2, in which the metal's precursor changes", "Thermal ALD on Mo₅Si₃(110) from MoH2Cp2, in which the co-reactant changes", "Thermal ALD from MoH2Cp2 and SiH4 and then H2, in which the film or its face changes"], "conditions": "MoH2Cp2 at 10 Pa for 2 s, then SiH4 at 100 Pa for 10 s, then H2 at 100 Pa for 10 s, each followed by 5 s in vacuum.", "method": {"slab": "The slab was cut from the crystal at rev-vdW-DF2's lattice (a = 9.661, c = 4.905 Å), and is 6.8 Å thick, with its lowest 39% of atoms held and Si outermost. In rev-vdW-DF2 it had the lowest surface energy of 18 endings of 3 low-index faces that aren't polar, each in its smallest cell, at chemical potentials midway between those of the film's equilibria with its two neighbouring solids.", "dft": "Plane-wave PAW DFT in our DFT code. Each adsorbed fragment and each step was calculated alone on a slab about 11 to 14 Å wide. Learned potentials proposed poses and paths, and rev-vdW-DF2 gave the structures and the adsorbates' harmonic vibrations. r²SCAN+rVV10, optB88-vdW and RPBE are single points on those. optB88-vdW is close kin to rev-vdW-DF2, so their agreement shows little. RPBE has no dispersion, and can leave a molecule unbound on those structures, which acts as a false barrier to its landing, so its kinetics means little for bulky precursors.", "network": "The steps were listed by rule: the loss of each ligand, the scissions of small fragments, chosen transfers of H and of ligands, and the ways to volatile products. A step outside that list may be faster. A metal complex or silane that any of our cycles doses is taken only in the pose in which it lands, even where a step makes it on the face. Some have a form that is lower by 0.2 to about 2 eV, so such a step can be far too slow. A larger ligand breaks down only by the one or two routes that a rough search with the learned potential PET-MAD found easiest, and takes H in one order. That choice matters: for one Ru precursor, adding other cycles' carbon fragments cut the growth 7 to 600 times, and the precursor's own deposition thousands of times.", "rates": "Harmonic transition-state theory, on the adsorbates' own modes less a saddle's lowest, with those under 50 cm⁻¹ raised to that, and ideal gases with their full entropy. There's no tunnelling, and equivalent paths count once. Diffusion and a molecule's landing in its adsorbed state are assumed to have no barrier. An atom joins or leaves a solid, with no barrier, as a bare adatom. On a flat face a lone one usually lies well above the solid, so the last ligand may leave more easily at a real step or island. A metal atom can also do so with one of the face's O, as at a kink, and in a further run with one halogen. Either can give etching, which may or may not be real. Where DFT's layers of a compound film's own elements, or of Al or Zn, gather into islands, atoms also pass straight between those and the solids, which can speed etching as well as growth, though a step's values are a lone adatom's. Other atoms first have to leave theirs.", "simulation": "Our own mean-field rate equations, with 15 sites a nm² and nothing fitted to measurements, ran from the clean face for up to 100 cycles. Residues can go on building up for thousands, so even a growth that isn't marked as still changing may later fall, or stop. By-products never return, one with a metal, Si or B but no C or H leaves no faster than its vapour pressure in that functional allows (where it isn't also a reactant, and the calculated solids and 100 Pa of O2 can make it up; RPBE's is often many powers of ten above the others', and can give false etching), and the face keeps its structure. In a cycle, residues stay on top and block the face, and a solid that their chemical potentials favour is only noted. The precursor was also run by itself, on the steps that all its cycles on this face share, and once more with its metal's carbides, nitrides, oxides and phosphides free to grow and one atomic layer of the film within reach. Any carbon of its own can also become graphite, with no barrier, in a third such run, and in no other. In those three its own O, and its N except on a nitride, are crowded as its other fragments are. No other solid has a surface of its own, so the model can miss the growth of an oxide that ends a real window. The cycles ended sooner only where they repeated exactly, or were very slow to integrate. Any others are marked as still changing if their deposit varied by over 5% plus 0.005 atoms a nm² in the last 30, unless they swing. A swing's mean can depend on the time steps. The metal and each calculated compound of the film's two elements can grow, with no barrier to nucleation or to mixing, though a bare metal atom reaches a compound only through its pure solid, and one atomic layer of the earlier film can react in each cycle, or in the whole of a reactant's run by itself. Many windows rest on that depth. Si or B that nothing takes up stays adsorbed, so its dose limits itself by assumption. Bare foreign adatoms that are under 1e-20 a site name no solid, unless the face also holds islands of them, or bare carbon chains.", "crowding": "A fragment's binding weakens as in DFT's layers of it, or of one with the same two or more atoms other than H, and steeply beyond the densest, which a small cell can make too sharp for a large ligand. Any other, and NH3, is raised by the layer's spreading pressure times its van der Waals footprint, and if it's volatile by at most its binding. Any attraction in DFT's layers is left out, unless single atoms gather into islands. A gas with a calculated vapour pressure counts as volatile above 1e-4 Pa, a sharp switch that can itself start or stop the growth. Only this cycle's own layers lend their curves, so another cycle on this face may crowd the same fragment differently. A molecule that may lie on top of the layer takes almost no room, so one that evaporates slowly can pile up past a layer. A metal complex's saddle is raised as its reactants are, and any other by the mean of its two sides. There are no hydrogen bonds between unlike species, so NH3 and H2O are hindered too much. In 5678 of our rev-vdW-DF2 calculations of a fragment or a saddle in a layer of another, made after this rule was chosen, the mean rise was 0.52 eV, and 0.80 eV by this rule, whose mean error was 0.50 eV (77% of the rises' mean size). 40% of those layers were of O, CO, Cl or F, and 75% on pure metals. A full layer can jam, since a step's products need their whole size in it, which can give a false lack of growth. Growth can be very sensitive to those sizes: making one residue 7% smaller cut one cycle's a hundredfold, and giving fragments that differ only in H their own sizes, in place of one, moved some onsets by over 200 K, in several functionals alike. The model also assumes that H crowds only H, that bare metal atoms crowd only each other, that a co-reactant's own O, N, halogen, Si, B, Al or Zn species crowd only each other (but for O beside a halide or oxide precursor), and that all the rest crowd each other. In DFT's layers those groups do crowd each other. The assumption stands in for a real layer's defects and for reactions on top of it, so the groups' amounts can add up to more than a real face holds. One further run has a single group. Where a layer was calculated in two cells, and its lone fragment binds more strongly in the wider one than in the narrower, that gain is left out, as is any smaller repulsion."}, "checks_against_measurements": ["This model missed our pass mark against published processes (70% of each outcome right, and temperatures within 50 K, better than guessing their median and 75% in order). So did an earlier version, whose cases guided its changes. It ran at its own doses, on flat faces, and is fitted to no case, but wasn't built blind to any. Growth counted, self-limited or not, at any temperature that the paper tried, unless one foreign solid stayed favoured. The figures are rev-vdW-DF2's. Its new cases are too few for a pass. Of 6 processes that grew the metal, it grew it in 3, but all of those are just old cases with one more dose. In 6 that grew an oxide or a nitride, it grew no metal, but nothing else either. For 7 precursors, its temperatures of decomposition were a mean 219 K from the published ones (42% of the absolute temperature; +162 K with its sign), or 120 K (23%; +40 K) if their carbon can become graphite, against 85 K for guessing their median. Many of the published ones are only upper bounds, and one is disputed. On the old cases, which are no test of the changes, it grew the metal in 19 of the 24 that did (RPBE in 4, and rev-vdW-DF2 in 2 if every adsorbate crowds every other), and wrongly in 3 of the 11 that didn't. It was off by 78 K (16%; +58 K) in 18 lowest reported temperatures of growth, against 47 K for guessing, and by 267 K (50%; +255 K) in 8 of decomposition, or 126 K (24%; +37 K) with graphite, against 86 K. Temperatures outside 50 to 650 °C count as those ends, and without graphite 9 of the 15 precursors didn't decompose below 650 °C. Most of the processes that grew the metal burn the ligands of Ru, Rh or Ir, and none confirms the model's growth from a chloride, or of a silicide or an aluminide.", "The model also missed our pass mark on published processes for Co, Cu, Ni, Pt, W and four nitrides, with no silicide or aluminide among them. They were listed beforehand, but the model was then changed after runs on closely related cycles, and a few weren't calculated. In rev-vdW-DF2 it grew the metal in 13 of 15 that did (7 if every adsorbate crowds every other, and 4 in RPBE), though two of those were only a Cu precursor's own decomposition. The count stayed at 13 until more of nitrogen's steps were added, which made it 14, but that came after these results had been seen, so the gain is no test. It grew the metal in just 2 of 12 more that had been set aside as poorer tests. It grew a conducting nitride in 2 of 10 that did, and only from 450 °C. Of 28 that gave an oxide, another nitride or nothing, it wrongly grew the conductor in 11 (4 with that crowding), and nothing in 14. With O₂ or O₃ as the only co-reactant, all 12 processes of Co, Cu, Ni and W really gave oxides, but it gave the metal in 7. It was off by a mean 122 K (23% of the absolute temperature; +89 K with its sign) in 11 lowest reported temperatures of growth, most of all on the nitrides, against 79 K for guessing their median. In 11 temperatures of decomposition, many only bounds and none on Cu or Ni, it was off by 264 K (51%; +264 K), or 135 K (26%; +84 K) with graphite, against 66 K. Those figures count as 650 °C the 2 that didn't grow below that, and the 7 that didn't decompose (1 with graphite).", "Against the tabulated enthalpies of 26 whole reactions of 12 precursors (halides, carbonyls and RuO₄), for each molecule of precursor, the mean absolute error was 1.57 eV (47% of the mean size) in rev-vdW-DF2, 1.59 (47%) in r²SCAN+rVV10, 1.94 (57%) in optB88-vdW and 1.76 (52%) in RPBE. Every one was too far uphill in every method, so the methods' spread doesn't show this error. VASP repeated three of them in all but RPBE, and was a further 0.05 to 0.36 eV uphill (2% to 13% of the error). In rev-vdW-DF2, 93 differences between them of over 0.3 eV (5.1 on average) were 15% off, and 95% had the right sign. So rev-vdW-DF2 missed our pass mark (0.5 eV and 15%). For 3 that burn two precursors' ligands, the mean absolute error was 5.53 eV (8.9% of the mean size) in rev-vdW-DF2, 4.46 (7.1%) in r²SCAN+rVV10, 5.67 (9.1%) in optB88-vdW and 4.88 (7.8%) in RPBE. So rev-vdW-DF2 missed our pass mark (the same).", "Against 15 barriers of small molecules on Ru, Rh, Ir and NiAl, derived from measurements (three are those of functionals that match molecular beams, one of them RPBE), the mean absolute error was 0.41 eV (46% of the mean size) in rev-vdW-DF2, 0.50 (55%) in r²SCAN+rVV10, 0.35 (39%) in optB88-vdW and 0.16 (18%) in RPBE. On average rev-vdW-DF2 put the 7 from the gas 0.56 eV (77%) too low, the 5 splittings on the surface 0.29 eV (31%) too low and the 3 recombinations 0.28 eV (22%) too high. In rev-vdW-DF2, 29 differences between them of over 0.2 eV (0.87 on average) were 58% off, and 86% had the right sign. So rev-vdW-DF2 missed our pass mark (0.2 eV and 25%, with differences under 50% off and 85% right in sign). RPBE met it. Trends between faces are barely tested. No measured case had a halogen, a precursor or a large ligand, or was on Mo or a silicide.", "Against 9 binding energies of H, O and small molecules on Ru, Rh and Ir, derived from measurements, the mean absolute error was 0.33 eV (29% of the mean size) in rev-vdW-DF2, 0.49 (43%) in r²SCAN+rVV10, 0.33 (29%) in optB88-vdW and 0.29 (25%) in RPBE. In rev-vdW-DF2, all of them were too strong. RPBE's error is mostly that of NH₃ and two alkanes, which it binds too weakly or not at all. In rev-vdW-DF2, 7 differences between them of over 0.2 eV (0.61 on average) were 25% off, and 100% had the right sign. So rev-vdW-DF2 missed our pass mark (0.2 eV and 25%, with differences under 50% off and 85% right in sign). Trends between faces are barely tested. No measured case had a halogen, a precursor or a large ligand, or was on Mo or a compound."], "this_network": {"fragments": 61, "steps": {"with a saddle": 84, "with no saddle on their lowest proposed path": 1, "with an estimated top": 3}, "layers": 12}, "how_steps_are_given": "Each functional's list is the reaction energy and the barrier (electronic, in eV), and log10 of the rate constant per second at 200, 300 and 400 °C. All are for the bare face, and count from reactants that lie apart, so crowding changes them. A rate is the constant times each reactant's coverage, and a landing's is for one site at its dose's pressure. The bonds and the prefactor are rev-vdW-DF2's, and the prefactor goes with the electronic barrier at 300 °C. The lists of fastest steps rank only scissions, chosen transfers and desorption, and not additions or most other reverse steps, which may be faster.", "cycle": {"simulation": "rev-vdW-DF2's at 575 °C", "outcome": "self-limited growth, off the film's composition, with solid SiC favoured", "its last cycle's balance for each Mo atom, to two figures, without traces but with side reactions, which an endless supply of gas can make huge": "MoH2Cp2(g) + 2 SiH4(g) → MoSi2(s) + 2.6 CH3CCH(g) + 0.91 C2H2(g) + 3.4 H2(g) + 0.33 CH3(g)", "route": "One closed route along that cycle's net flows, for one unit of MoSi2. Others run beside it, so its net reaction needn't be the balance. On balance this route takes up no H2.", "net": {"reaction": "MoH2Cp2(g) + 2 SiH4(g) → MoSi2(s) + 10/3 CH3CCH(g) + 10/3 H2(g)", "electronic energy, and free energy at 200, 300 and 400 °C with each gas at 1 bar, in eV": {"rev-vdW-DF2": [2.51, -0.29, -0.86, -1.44], "r²SCAN+rVV10": [2.68, -0.12, -0.69, -1.27], "optB88-vdW": [2.74, -0.06, -0.63, -1.21], "RPBE": [2.04, -0.76, -1.33, -1.9]}, "agreement": "The functionals agree on the sign at 300 °C, where they differ by up to 0.70 eV, or 80% of its mean size.", "by_other_methods": {"about": "Enthalpy at 298 K, partly from measurement. The gases and the solid's free atoms are in each method, in Gaussians, with rev-vdW-DF2's vibrations. The atoms condense by their elements' measured enthalpies of sublimation (CRC Handbook, 2000), and a compound forms from its elements in rev-vdW-DF2. It has no spin–orbit coupling, whose lowering of a heavy atom would put deposition further downhill. No rate or simulation uses it. Against the tabulated enthalpies of 12 reductions of gaseous halides and oxides by H₂, the mean absolute error was 0.46 eV (20% of the mean size) in ωB97M-V, 0.55 (23%) in ωB97M(2) and 0.35 (15%) in CCSD(T). So ωB97M-V missed our pass mark (0.5 eV and 15%). On the 26 reactions by which the slabs' methods were checked, the mean absolute error was 0.72 eV (21% of the mean size) in ωB97M-V, 0.85 (25%) in ωB97M(2) and 0.32 (9.4%) in CCSD(T). On the 3 that burn ligands, the mean absolute error was 1.68 eV (2.7% of the mean size) in ωB97M-V, 1.68 (2.7%) in ωB97M(2) and 0.32 (2.1%) in CCSD(T) (on the 1 that gave a value). No scored case had Rh or Ir.", "enthalpy_at_25_°C_eV": {"CCSD(T)": 1.59, "ωB97M-V": 1.65, "ωB97M(2)": 2.14}}}, "doses": [{"dose": "MoH2Cp2", "sum": "MoH2Cp2(g) + 2 Si* → MoSi2(s) + 10/3 CCC* + 6 H2(g)", "steps": [{"step": "MoH2Cp2(g) → MoH2Cp2*", "rev-vdW-DF2": [-1.57, 0.0, 3.7, 3.7, 3.7], "r²SCAN+rVV10": [-1.71, 0.0, 3.7, 3.7, 3.7], "optB88-vdW": [-1.64, 0.0, 3.7, 3.7, 3.7], "RPBE": [0.1, 0.1, -2.8, -2.5, -2.2]}, {"step": "MoH2Cp2* → MoHCp2* + H*", "rev-vdW-DF2": [-0.84, 0.23, 11.7, 12.1, 12.4], "r²SCAN+rVV10": [-0.91, 0.25, 11.6, 12.0, 12.3], "optB88-vdW": [-0.7, 0.22, 11.9, 12.2, 12.5], "RPBE": [-0.79, 0.0, 13.0, 13.1, 13.1], "bonds_at_the_saddle": "Mo–H 2.42 Å", "log10_prefactor": 14.2}, {"step": "MoHCp2* → MoH(Cp)* + (Cp)*", "rev-vdW-DF2": [-0.97, 0.49, 7.7, 8.6, 9.3], "r²SCAN+rVV10": [-0.98, 0.54, 7.1, 8.2, 8.9], "optB88-vdW": [-0.98, 0.44, 8.2, 9.0, 9.6], "RPBE": [-1.0, 0.55, 7.0, 8.1, 8.8], "bonds_at_the_saddle": "Mo–C 2.89 Å", "log10_prefactor": 12.9}, {"step": "MoH(Cp)* → Mo(Cp)* + H*", "rev-vdW-DF2": [-0.08, 0.07, 12.6, 12.7, 12.8], "r²SCAN+rVV10": [-0.11, 0.06, 12.7, 12.8, 12.8], "optB88-vdW": [-0.09, 0.08, 12.5, 12.7, 12.7], "RPBE": [-0.11, 0.08, 12.5, 12.7, 12.7], "bonds_at_the_saddle": "Mo–H 2.15 Å", "log10_prefactor": 13.4}, {"step": "Mo(Cp)* → Mo(cyclo[CCHCHCHCH])* + H*", "rev-vdW-DF2": [0.58, 1.45, -1.6, 0.8, 2.5], "r²SCAN+rVV10": [0.58, 1.54, -2.6, 0.0, 1.8], "optB88-vdW": [0.66, 1.56, -2.8, -0.2, 1.7], "RPBE": [0.93, 1.68, -4.1, -1.2, 0.8], "bonds_at_the_saddle": "C–H 1.54 Å", "log10_prefactor": 13.5}, {"step": "Mo(cyclo[CCHCHCHCH])* → Mo* + cyclo[CCHCHCHCH]*", "note": "Its top is the highest of several saddles.", "rev-vdW-DF2": [1.7, 2.64, -15.1, -10.2, -6.8], "r²SCAN+rVV10": [1.7, 2.92, -18.1, -12.7, -8.9], "optB88-vdW": [1.6, 2.5, -13.6, -9.0, -5.7], "RPBE": [1.47, 2.74, -16.2, -11.1, -7.6], "bonds_at_the_saddle": "Mo–C 4.39 Å", "log10_prefactor": 13.0}, {"step": "(Cp)* → cyclo[CCHCHCHCH]* + H*", "rev-vdW-DF2": [-0.32, 0.71, 7.0, 8.1, 8.9], "r²SCAN+rVV10": [-0.43, 0.77, 6.3, 7.5, 8.4], "optB88-vdW": [-0.31, 0.78, 6.2, 7.4, 8.3], "RPBE": [-0.31, 0.96, 4.3, 5.9, 7.0], "bonds_at_the_saddle": "C–H 1.70 Å", "log10_prefactor": 14.3}, {"step": "cyclo[CCHCHCHCH]* → CHCHCHCHC*", "times": "2", "rev-vdW-DF2": [0.01, 1.0, 2.8, 4.5, 5.8], "r²SCAN+rVV10": [0.04, 1.14, 1.3, 3.3, 4.7], "optB88-vdW": [0.02, 1.06, 2.1, 4.0, 5.3], "RPBE": [0.14, 1.17, 1.0, 3.0, 4.5], "bonds_at_the_saddle": "C–C 1.85 Å", "log10_prefactor": 13.3}, {"step": "CHCHCHCHC* → CCHCHCHC* + H*", "times": "2", "rev-vdW-DF2": [-0.33, 0.7, 7.5, 8.7, 9.5], "r²SCAN+rVV10": [-0.46, 0.73, 7.2, 8.4, 9.3], "optB88-vdW": [-0.25, 0.69, 7.6, 8.7, 9.5], "RPBE": [-0.17, 0.51, 9.5, 10.3, 10.9], "bonds_at_the_saddle": "C–H 1.66 Å", "log10_prefactor": 14.8}, {"step": "CCHCHCHC* → CCHCHCC* + H*", "times": "2", "rev-vdW-DF2": [0.53, 1.5, -0.5, 2.1, 3.9], "r²SCAN+rVV10": [0.65, 1.65, -2.1, 0.8, 2.8], "optB88-vdW": [0.47, 1.49, -0.4, 2.2, 4.0], "RPBE": [0.55, 1.44, 0.1, 2.6, 4.3], "bonds_at_the_saddle": "C–H 1.83 Å", "log10_prefactor": 15.2}, {"step": "CCHCHCC* → CHCC* + CHC*", "times": "2", "rev-vdW-DF2": [0.65, 1.83, -5.6, -2.3, 0.0], "r²SCAN+rVV10": [0.67, 1.95, -6.9, -3.4, -0.9], "optB88-vdW": [0.68, 1.91, -6.5, -3.0, -0.6], "RPBE": [0.68, 1.91, -6.4, -3.0, -0.6], "bonds_at_the_saddle": "C–C 2.21 Å", "log10_prefactor": 13.8}, {"step": "CHCC* → CCC* + H*", "times": "2", "rev-vdW-DF2": [-0.1, 1.06, 3.0, 4.7, 6.0], "r²SCAN+rVV10": [-0.18, 1.05, 3.0, 4.8, 6.0], "optB88-vdW": [-0.09, 1.12, 2.3, 4.2, 5.5], "RPBE": [-0.06, 1.1, 2.5, 4.3, 5.6], "bonds_at_the_saddle": "C–H 1.58 Å", "log10_prefactor": 14.0}, {"step": "CHC* → C2* + H*", "times": "2", "rev-vdW-DF2": [0.9, 1.62, -3.3, -0.5, 1.5], "r²SCAN+rVV10": [0.91, 1.8, -5.2, -2.1, 0.1], "optB88-vdW": [0.92, 1.69, -4.1, -1.2, 0.9], "RPBE": [0.93, 1.75, -4.7, -1.7, 0.4], "bonds_at_the_saddle": "C–H 1.64 Å", "log10_prefactor": 13.7}, {"step": "C2* → 2 C*", "times": "2/3", "rev-vdW-DF2": [0.05, 1.73, -5.4, -2.3, 0.0], "r²SCAN+rVV10": [-0.03, 1.85, -6.8, -3.4, -1.0], "optB88-vdW": [0.0, 1.71, -5.2, -2.1, 0.1], "RPBE": [0.08, 1.79, -6.1, -2.8, -0.5], "bonds_at_the_saddle": "C–C 2.25 Å", "log10_prefactor": 12.9}, {"step": "C2* + C* → CCC*", "times": "4/3", "rev-vdW-DF2": [-1.31, 0.48, 7.6, 8.5, 9.1], "r²SCAN+rVV10": [-1.36, 0.66, 5.7, 6.9, 7.7], "optB88-vdW": [-1.33, 0.51, 7.2, 8.2, 8.8], "RPBE": [-1.43, 0.59, 6.4, 7.5, 8.2], "bonds_at_the_saddle": "C–C 2.16 Å", "log10_prefactor": 12.7}, {"step": "2 H* → H2*", "times": "6", "note": "Its top is the highest of several saddles.", "rev-vdW-DF2": [1.01, 1.18, 2.1, 4.3, 6.0], "r²SCAN+rVV10": [1.17, 1.29, 0.9, 3.4, 5.2], "optB88-vdW": [0.96, 1.14, 2.5, 4.7, 6.3], "RPBE": [0.86, 1.11, 2.8, 5.0, 6.5], "bonds_at_the_saddle": "H–H 0.76 Å", "log10_prefactor": 14.8}, {"step": "H2* → H2(g)", "times": "6", "rev-vdW-DF2": [0.06, 0.06, 11.4, 11.4, 11.3], "r²SCAN+rVV10": [0.05, 0.05, 11.5, 11.4, 11.4], "optB88-vdW": [0.07, 0.07, 11.3, 11.2, 11.2], "RPBE": [-0.01, 0.0, 12.2, 12.0, 11.8], "log10_prefactor": 11.9}, {"step": "Mo* → Mo(s)", "reaction_energy_eV": {"rev-vdW-DF2": -1.62, "r²SCAN+rVV10": -1.6, "optB88-vdW": -1.6, "RPBE": -1.41}}, {"step": "1/2 Mo(s) + Si* → 1/2 MoSi2(s)", "times": "2", "reaction_energy_eV": {"rev-vdW-DF2": -0.9, "r²SCAN+rVV10": -0.98, "optB88-vdW": -0.83, "RPBE": -0.88}}]}, {"dose": "SiH4", "sum": "2 SiH4(g) → 4 H2(g) + 2 Si*", "steps": [{"step": "SiH4(g) → SiH4*", "times": "2", "rev-vdW-DF2": [-1.12, 0.0, 5.2, 5.1, 5.1], "r²SCAN+rVV10": [-1.26, 0.0, 5.2, 5.1, 5.1], "optB88-vdW": [-1.0, 0.0, 5.2, 5.1, 5.1], "RPBE": [-0.52, 0.0, 5.2, 5.1, 5.1]}, {"step": "SiH4* → SiH3* + H*, with no saddle by assumption", "times": "2", "note": "Many starts of SiH4* fell apart as they relaxed on the learned potential PET-MAD, so the simulation lets it split and rejoin with no saddle, beside any path that has one. DFT didn't test that.", "reaction_energy_eV": {"rev-vdW-DF2": -0.72, "r²SCAN+rVV10": -0.73, "optB88-vdW": -0.76, "RPBE": -0.71}}, {"step": "SiH3* → SiH2* + H*", "times": "2", "rev-vdW-DF2": [0.0, 0.61, 6.9, 7.9, 8.7], "r²SCAN+rVV10": [0.0, 0.59, 7.1, 8.1, 8.8], "optB88-vdW": [0.0, 0.64, 6.5, 7.6, 8.4], "RPBE": [0.01, 0.56, 7.4, 8.3, 9.0], "bonds_at_the_saddle": "Si–H 1.83 Å", "log10_prefactor": 13.3}, {"step": "SiH2* → SiH* + H*", "times": "2", "rev-vdW-DF2": [-0.3, 0.32, 9.5, 10.0, 10.4], "r²SCAN+rVV10": [-0.38, 0.19, 10.9, 11.2, 11.4], "optB88-vdW": [-0.24, 0.39, 8.8, 9.4, 9.9], "RPBE": [-0.25, 0.24, 10.3, 10.7, 10.9], "bonds_at_the_saddle": "Si–H 1.88 Å", "log10_prefactor": 12.8}, {"step": "SiH* → Si* + H*", "times": "2", "rev-vdW-DF2": [0.0, 0.35, 9.8, 10.4, 10.8], "r²SCAN+rVV10": [0.0, 0.4, 9.2, 9.9, 10.4], "optB88-vdW": [0.08, 0.36, 9.7, 10.3, 10.7], "RPBE": [-0.04, 0.26, 10.7, 11.2, 11.5], "bonds_at_the_saddle": "Si–H 2.01 Å", "log10_prefactor": 13.5}, {"step": "2 H* → H2*", "times": "4", "values": "as above"}, {"step": "H2* → H2(g)", "times": "4", "values": "as above"}]}, {"dose": "H2", "sum": "10/3 CCC* + 20/3 H2(g) → 10/3 CH3CCH(g)", "steps": [{"step": "H2(g) → H2*", "times": "20/3", "rev-vdW-DF2": [-0.06, 0.0, 5.8, 5.7, 5.7], "r²SCAN+rVV10": [-0.05, 0.0, 5.8, 5.7, 5.7], "optB88-vdW": [-0.07, 0.0, 5.8, 5.7, 5.7], "RPBE": [0.01, 0.01, 5.8, 5.7, 5.7]}, {"step": "H2* → 2 H*", "times": "20/3", "note": "Its top is the highest of several saddles.", "rev-vdW-DF2": [-1.01, 0.17, 9.3, 9.6, 9.8], "r²SCAN+rVV10": [-1.17, 0.12, 9.8, 10.1, 10.2], "optB88-vdW": [-0.96, 0.18, 9.2, 9.5, 9.8], "RPBE": [-0.86, 0.25, 8.5, 8.9, 9.2], "bonds_at_the_saddle": "H–H 0.76 Å", "log10_prefactor": 11.1}, {"step": "CCC* + H* → CHCC*", "times": "10/3", "rev-vdW-DF2": [0.1, 1.15, 1.3, 3.4, 4.9], "r²SCAN+rVV10": [0.18, 1.23, 0.4, 2.7, 4.3], "optB88-vdW": [0.09, 1.21, 0.6, 2.9, 4.4], "RPBE": [0.06, 1.16, 1.1, 3.3, 4.8], "bonds_at_the_saddle": "C–H 1.58 Å", "log10_prefactor": 13.5}, {"step": "CHCC* + H* → CH2CC*", "times": "10/3", "rev-vdW-DF2": [-0.13, 0.96, 3.3, 5.0, 6.2], "r²SCAN+rVV10": [-0.13, 1.02, 2.6, 4.5, 5.8], "optB88-vdW": [-0.14, 0.97, 3.1, 4.9, 6.1], "RPBE": [-0.08, 0.89, 4.0, 5.6, 6.7], "bonds_at_the_saddle": "C–H 1.56 Å", "log10_prefactor": 13.4}, {"step": "CH2CC* + H* → CH3CC*", "times": "10/3", "rev-vdW-DF2": [-0.34, 1.07, 1.8, 3.8, 5.2], "r²SCAN+rVV10": [-0.33, 1.09, 1.6, 3.6, 5.0], "optB88-vdW": [-0.37, 1.1, 1.5, 3.5, 4.9], "RPBE": [-0.53, 1.07, 1.8, 3.8, 5.2], "bonds_at_the_saddle": "C–H 1.62 Å", "log10_prefactor": 13.2}, {"step": "CH3CC* + H* → CH3CCH*", "times": "10/3", "rev-vdW-DF2": [-0.32, 1.18, 0.4, 2.6, 4.1], "r²SCAN+rVV10": [-0.38, 1.23, -0.1, 2.1, 3.7], "optB88-vdW": [-0.35, 1.24, -0.2, 2.1, 3.6], "RPBE": [-0.4, 1.17, 0.5, 2.6, 4.1], "bonds_at_the_saddle": "C–H 1.53 Å", "log10_prefactor": 12.9}, {"step": "CH3CCH* → CH3CCH(g)", "times": "10/3", "rev-vdW-DF2": [2.66, 2.66, -9.5, -4.8, -1.4], "r²SCAN+rVV10": [2.87, 2.87, -11.8, -6.6, -3.0], "optB88-vdW": [2.61, 2.61, -9.0, -4.3, -1.1], "RPBE": [1.8, 1.8, -0.4, 2.7, 5.0], "log10_prefactor": 18.6}]}]}, "competing_reactions": {"fastest_steps_of_each_reactant_and_ligand": {"MoH2Cp2*": [{"step": "MoH2Cp2* → MoHCp2* + H*", "values": "as above"}, {"step": "MoH2Cp2* → MoH2(Cp)* + (Cp)*", "note": "Its top is the highest of several saddles.", "rev-vdW-DF2": [-1.49, 0.31, 10.8, 11.2, 11.6], "r²SCAN+rVV10": [-1.53, 0.36, 10.2, 10.8, 11.2], "optB88-vdW": [-1.34, 0.3, 10.9, 11.3, 11.6], "RPBE": [-1.46, 0.28, 11.1, 11.5, 11.8], "bonds_at_the_saddle": "Mo–C 2.66 Å", "log10_prefactor": 14.0}, {"step": "MoH2Cp2* → MoH2(cyclo[CCHCHCHCH])(Cp)* + H*", "rev-vdW-DF2": [-0.93, 0.76, 5.7, 6.9, 7.7], "r²SCAN+rVV10": [-0.9, 0.82, 5.1, 6.4, 7.3], "optB88-vdW": [-0.79, 0.89, 4.3, 5.8, 6.8], "RPBE": [-0.53, 0.91, 4.1, 5.6, 6.6], "bonds_at_the_saddle": "C–H 1.30 Å", "log10_prefactor": 13.6}, {"step": "MoH2Cp2* → MoH2Cp2(g)", "rev-vdW-DF2": [1.57, 1.57, 1.7, 4.5, 6.4], "r²SCAN+rVV10": [1.71, 1.71, 0.3, 3.3, 5.4], "optB88-vdW": [1.64, 1.64, 0.9, 3.9, 5.9], "RPBE": [-0.1, 0.0, 13.0, 13.1, 13.1], "log10_prefactor": 18.3}], "SiH4*": [{"step": "SiH4* → SiH3* + H*, with no saddle by assumption", "values": "as above"}, {"step": "SiH4* → SiH3* + H*", "note": "Its top isn't a converged saddle, but is held where a learned potential's was.", "rev-vdW-DF2": [-0.72, 0.2, 10.9, 11.3, 11.6], "r²SCAN+rVV10": [-0.73, 0.23, 10.6, 11.1, 11.4], "optB88-vdW": [-0.76, 0.16, 11.4, 11.7, 11.9], "RPBE": [-0.71, 0.22, 10.7, 11.1, 11.4], "log10_prefactor": 13.1}, {"step": "SiH4* → SiH4(g)", "rev-vdW-DF2": [1.12, 1.12, 4.3, 6.3, 7.6], "r²SCAN+rVV10": [1.26, 1.26, 2.8, 5.1, 6.6], "optB88-vdW": [1.0, 1.0, 5.6, 7.3, 8.5], "RPBE": [0.52, 0.52, 10.7, 11.6, 12.2], "log10_prefactor": 16.1}], "H2*": [{"step": "H2* → H2(g)", "values": "as above"}, {"step": "H2* → 2 H*", "values": "as above"}], "(Cp)*": [{"step": "(Cp)* → cyclo[CCHCHCHCH]* + H*", "values": "as above"}, {"step": "(Cp)* → CHCHCHCHCH*", "rev-vdW-DF2": [-0.35, 0.64, 6.7, 7.8, 8.6], "r²SCAN+rVV10": [-0.34, 0.67, 6.4, 7.5, 8.4], "optB88-vdW": [-0.31, 0.67, 6.4, 7.5, 8.4], "RPBE": [0.0, 0.82, 4.8, 6.2, 7.3], "bonds_at_the_saddle": "C–C 2.09 Å", "log10_prefactor": 13.4}]}, "the_precursor_alone": {"about": "One dose and purge of the precursor on the clean face at 400 °C, in rev-vdW-DF2's simulation.", "gases_given_off_less_taken_up_per_nm2": {"H2(g)": 5.2, "MoH2Cp2(g)": -1.8, "CpH(g)": 0.014, "C2H2(g)": 0.0096}, "left_on_each_nm2": {"CCHCHCC*": 1.8, "Mo(cyclo[CCHCHCHCH])*": 1.3, "Mo(Cp)*": 0.58}, "one_of_its_routes": "MoH2Cp2(g) → Mo(Cp)* + CCHCHCC* + 5/2 H2(g)", "steps": [{"step": "MoH2Cp2(g) → MoH2Cp2*", "values": "as above"}, {"step": "MoH2Cp2* → MoHCp2* + H*", "values": "as above"}, {"step": "MoHCp2* → MoH(Cp)* + (Cp)*", "values": "as above"}, {"step": "MoH(Cp)* → Mo(Cp)* + H*", "values": "as above"}, {"step": "(Cp)* → cyclo[CCHCHCHCH]* + H*", "values": "as above"}, {"step": "cyclo[CCHCHCHCH]* → CHCHCHCHC*", "values": "as above"}, {"step": "CHCHCHCHC* → CCHCHCHC* + H*", "values": "as above"}, {"step": "CCHCHCHC* → CCHCHCC* + H*", "values": "as above"}, {"step": "2 H* → H2*", "times": "5/2", "values": "as above"}, {"step": "H2* → H2(g)", "times": "5/2", "values": "as above"}]}, "by_thermodynamics": {"about": "Each reactant's most favourable overall reaction by itself or with the film, whatever its rate, among the calculated solids and this network's gases, by rev-vdW-DF2's free energy at 300 °C.", "MoH2Cp2": {"reaction": "18/7 Mo5Si3(s) + MoH2Cp2(g) → 27/7 MoSi2(s) + 10 MoC(s) + 6 H2(g)", "electronic energy, and free energy at 200, 300 and 400 °C with each gas at 1 bar, in eV": {"rev-vdW-DF2": [-3.49, -6.98, -7.43, -7.9], "r²SCAN+rVV10": [-2.57, -6.07, -6.51, -6.99], "optB88-vdW": [-3.09, -6.59, -7.04, -7.51], "RPBE": [0.17, -3.33, -3.78, -4.25]}, "agreement": "The functionals agree on the sign at 300 °C, where they differ by up to 3.65 eV, or 59% of its mean size."}, "SiH4": {"reaction": "1/7 Mo5Si3(s) + SiH4(g) → 5/7 MoSi2(s) + 2 H2(g)", "electronic energy, and free energy at 200, 300 and 400 °C with each gas at 1 bar, in eV": {"rev-vdW-DF2": [-0.77, -1.26, -1.35, -1.44], "r²SCAN+rVV10": [-0.77, -1.25, -1.34, -1.44], "optB88-vdW": [-0.55, -1.04, -1.13, -1.22], "RPBE": [-0.56, -1.04, -1.13, -1.23]}, "agreement": "The functionals agree on the sign at 300 °C, where they differ by up to 0.22 eV, or 18% of its mean size."}, "H2": "none"}, "decomposition_in_the_gas": {"method": "Single points in Gaussian bases in our DFT code, on PBE0-D3(BJ) structures, for the single steps that a search with the learned potential OrbMol-v2 found likeliest. Saddles have transition-state theory's rates, and bonds that break without one a ceiling, from rejoining at every collision. The rates are for 10 Pa of the vapour in 100 Pa of N2, and are forward ones alone, so less is lost where the products rejoin. Surfaces, chains and routes of several steps aren't counted, and can be far faster. Against 5 measured rates of silanes' and aluminium alkyls' eliminations at high pressure, the rates were off by a mean factor of 18.1 in ωB97M-V, 19.8 in PBE0-D3(BJ) and 86.0 in r²SCAN-D4. As free-energy barriers, in ωB97M-V, 8 differences between them of over 0.2 eV (0.68 on average) were 29% off, and 100% had the right sign. So ωB97M-V missed our pass mark (tenfold, with differences under 50% off and 85% right in sign). No transition metal's rate was checked, nor the slowing at low pressure. These rates aren't in the simulation.", "MoH2Cp2": {"fastest_at_400_°C": "MoH2Cp2 → MoCp2 + H2", "doubts": ["Some of these results are doubtful; see the notes after them."], "log10 of a ceiling on the calculated channels' forward rate per second at 200, 300 and 400 °C": {"ωB97M-V": [-1.3, 1.6, 3.7], "PBE0-D3(BJ)": [-1.9, 1.2, 3.3], "r²SCAN-D4": [-2.4, 0.8, 3.0], "ωB97M(2)": [-4.0, -0.6, 1.8]}, "notes_on_the_results": {"doubts": ["The fastest channel, MoH2Cp2 → MoCp2 + H2, needs a change of spin, so its real rate may be lower by many powers of ten.", "CCSD(T)'s barrier of MoH2Cp2 → MoCp2 + H2 isn't given, as its restricted orbitals can't hold opposed spins."]}}, "SiH4": {"fastest_at_400_°C": "SiH4 → SiH2 + H2", "doubts": ["This molecule is one of the check's. At 837 °C and high pressure, ωB97M-V's rate for single molecules is 7.4 times too slow."], "log10 of the calculated channels' forward rate per second at 200, 300 and 400 °C": {"ωB97M-V": [-13.9, -9.4, -6.3], "PBE0-D3(BJ)": [-14.8, -10.2, -6.9], "r²SCAN-D4": [-15.2, -10.5, -7.2], "ωB97M(2)": [-14.9, -10.2, -7.0], "CCSD(T)": [-14.4, -9.8, -6.7]}}, "H2": {"fastest_at_400_°C": "H2 → 2 H", "log10 of a ceiling on the calculated channels' forward rate per second at 200, 300 and 400 °C": {"ωB97M-V": [-39.8, -31.6, -25.8], "PBE0-D3(BJ)": [-38.0, -30.1, -24.5], "r²SCAN-D4": [-39.4, -31.3, -25.6], "ωB97M(2)": [-39.8, -31.6, -25.8], "CCSD(T)": [-40.2, -31.9, -26.1]}}}}, "simulated_growth": {"about": "Simulated every 25 °C. Growth is the metal's atoms a nm² in the last cycle, and counts from 0.15. It's unlimited, as in chemical vapour deposition, if it's over 30 or if a dose of the precursor by itself still deposits over a quarter as much after 200 to 1,900 s of it, on the shared steps, which lack any traps or routes that this cycle's add. That deposit may then still be changing, by tenfold or more. What one reactant deposits otherwise is named at about that share, and etching is a net loss of the metal. Such rates assume an endless supply of gas. Self-limited growth needn't be saturated, since the cycle may clear the residues that stop a reactant by itself. A window is where growth is self-limited, the metal's share of the deposit is within 9 at.% of the film's, the precursor doesn't go on depositing with its residues, and no foreign solid is named. One is named only if it's favoured at the end of every dose (in unlimited growth, of the precursor's), among the elements and the incomplete set of compounds, nearly all binary, that were calculated. The face also has to hold over one atom a nm² of each of its foreign elements, even if only in whole ligands, so a solid may be favoured within a window too. Of several, the one that gains most for each of its atoms is named, though another may be more stable. All four functionals put every checked deposition from a halide, a carbonyl or RuO4 too far uphill, by about half of its enthalpy's mean size, so a lack of growth, or etching, may be false even where they agree.", "doubt": "The precursor's carbon has no sink in the model's main runs, so any that stays shuts the face, and limits the growth by assumption. A lack of deposition by the precursor alone, or a window's upper end, is therefore no sign that it's stable. In the other limit, if its carbon can also become graphite with no barrier, which may be too easy, the precursor alone first goes on depositing at 625 °C in rev-vdW-DF2. Only bare C atoms and chains become graphite, so any other fragments can jam the face, and delay that by over 100 K.", "rev-vdW-DF2": {"outcomes": {"50 to 200 °C": "no growth of Mo5Si3", "225 to 550 °C": "no growth of Mo5Si3, with solid SiC favoured", "575 to 650 °C": "self-limited growth, off the film's composition, with solid SiC favoured"}, "°C": [100, 150, 200, 250, 300, 350, 400], "Mo in a cycle": [0, 0, 0, 0, 0, 0, 0], "Si in a cycle": [0, 0, 0, 0, 0, 0, 0], "Mo from the precursor alone, with no sink for its carbon": [0, 0, 0, 0, 0, 0, 0], "Mo from the precursor alone, if its residues can form solids, and its carbon graphite, with no barrier": [0, 0, 0, 0, 0, 0, 0], "C left in broken ligands by its first dose": [7.5, 8.4, 8.8, 9.3, 10, 12, 15], "at_400_°C_where_the_cycles_give_no_growth": {"left_on_each_nm2": {"Si*": 18, "Mo(cyclo[CCHCHCHCH])*": 2.2, "Mo(Cp)*": 1.5, "CCHCHCC*": 0.076}, "most_limiting_step": "The face is still slowly filling with C, of which the doses remove less than they bring."}}, "r²SCAN+rVV10": {"outcomes": {"50 to 275 °C": "no growth of Mo5Si3", "300 to 650 °C": "no growth of Mo5Si3, with solid SiC favoured"}, "°C": [100, 150, 200, 250, 300, 350, 400], "Mo in a cycle": [0, 0, 0, 0, 0, 0, 0], "Si in a cycle": [0, 0, 0, 0, 0, 0, 0], "Mo from the precursor alone, with no sink for its carbon": [0, 0, 0, 0, 0, 0, 0], "Mo from the precursor alone, if its residues can form solids, and its carbon graphite, with no barrier": [0, 0, 0, 0, 0, 0, 0], "C left in broken ligands by its first dose": [6.4, 7.6, 8.1, 8.4, 9.1, 10, 12], "at_400_°C_where_the_cycles_give_no_growth": {"left_on_each_nm2": {"Si*": 18, "Mo(Cp)*": 2.1, "Mo(cyclo[CCHCHCHCH])*": 1.4}, "most_limiting_step": "The face is still slowly filling with C, of which the doses remove less than they bring."}}, "optB88-vdW": {"outcomes": {"50 to 75 °C": "no growth of Mo5Si3", "100 to 525 °C": "no growth of Mo5Si3, with solid SiC favoured", "550 to 625 °C": "self-limited growth, off the film's composition, with solid SiC favoured", "650 °C": "self-limited growth, off the film's composition"}, "°C": [100, 150, 200, 250, 300, 350, 400], "Mo in a cycle": [0, 0, 0, 0, 0, 0, 0], "Si in a cycle": [0, 0, 0, 0, 0, 0, 0], "Mo from the precursor alone, with no sink for its carbon": [0, 0, 0, 0, 0, 0, 0], "Mo from the precursor alone, if its residues can form solids, and its carbon graphite, with no barrier": [0, 0, 0, 0, 0, 0, 0], "C left in broken ligands by its first dose": [6.2, 7.6, 8.2, 8.7, 9.7, 10, 13], "at_400_°C_where_the_cycles_give_no_growth": {"left_on_each_nm2": {"Si*": 18, "Mo(Cp)*": 2.1, "Mo(cyclo[CCHCHCHCH])*": 1.3, "CCHCHCC*": 0.066}, "most_limiting_step": "The face is still slowly filling with C, of which the doses remove less than they bring."}}, "RPBE": {"outcomes": {"50 °C": "no growth of Mo5Si3", "75 to 600 °C": "no growth of Mo5Si3, with solid SiC favoured", "625 to 650 °C": "self-limited growth, off the film's composition, with solid SiC favoured"}, "°C": [100, 150, 200, 250, 300, 350, 400], "Mo in a cycle": [0, 0, 0, 0, 0, 0, 0], "Si in a cycle": [0, 0, 0, 0, 0, 0, 0], "Mo from the precursor alone, with no sink for its carbon": [0, 0, 0, 0, 0, 0, 0], "Mo from the precursor alone, if its residues can form solids, and its carbon graphite, with no barrier": [0, 0, 0, 0, 0, 0, 0], "C left in broken ligands by its first dose": [0.032, 0.061, 0.1, 0.17, 0.26, 0.36, 0.49], "at_400_°C_where_the_cycles_give_no_growth": {"left_on_each_nm2": {"Si*": 18, "Mo(Cp)*": 2.4, "Mo(cyclo[CCHCHCHCH])*": 0.074}, "most_limiting_step": "The face is still slowly filling with C, of which the doses remove less than they bring."}}, "rev-vdW-DF2, if every adsorbate crowds every other": {"50 to 125 °C": "no growth of Mo5Si3", "150 to 575 °C": "no growth of Mo5Si3, with solid SiC favoured", "600 to 650 °C": "no growth of Mo5Si3"}}, "one_simulated_cycle": {"about": "Cycle 17 of rev-vdW-DF2's simulation at 575 °C, on each nm². Only the largest amounts are given.", "doses": [{"dose": "MoH2Cp2", "gases_given_off_less_taken_up": {"H2(g)": 0.69, "MoH2Cp2(g)": -0.15}, "left_after_its_purge": {"Si*": 18, "Mo(cyclo[CCHCHCHCH])*": 2.9, "CCC*": 0.36}, "change_in_solids": {"MoSi2(s)": 0.04}}, {"dose": "SiH4", "gases_given_off_less_taken_up": {"H2(g)": 0.79, "SiH4(g)": -0.31}, "left_after_its_purge": {"Si*": 18, "Mo(cyclo[CCHCHCHCH])*": 2.8, "CCC*": 0.51}, "change_in_solids": {"MoSi2(s)": 0.085}}, {"dose": "H2", "gases_given_off_less_taken_up": {"H2(g)": -0.96, "CH3CCH(g)": 0.4, "C2H2(g)": 0.14, "CH3(g)": 0.05}, "left_after_its_purge": {"Si*": 18, "Mo(cyclo[CCHCHCHCH])*": 2.8}, "change_in_solids": {"MoSi2(s)": 0.029}}]}, "simulated_window_up_to_400_°C": {"rev-vdW-DF2": "none", "r²SCAN+rVV10": "none", "optB88-vdW": "none", "RPBE": "none", "agreement": "No functional has one.", "rev-vdW-DF2, if every adsorbate crowds every other": "none"}}